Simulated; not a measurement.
{"formula": "C2H3CuN4S", "space_group": "P2_1/c", "property": "Bader charges", "method": {"name": "r²SCAN+rVV10, with Bader's analysis of the density", "program": "our DFT code", "known_error": "In our tests on over 100 crystals, our DFT code's and VASP's mean charges of an element differed by 0.01 e in the median, and by about 0.3 e at most, in perchlorates, where our DFT code's match a calculation with all the electrons."}, "notes": ["Sites are numbered by element in the order of the structure's list, and are given only where an element's atoms differ by 0.05 e or more.", "A Bader charge is not an oxidation state: in a salt it's usually smaller, and in an alloy it also counts how the atoms share the space.", "Our own script averages the atoms' charges, and gives any maximum of the density on a bond between two like atoms of a non-metal or metalloid to those atoms.", "The remaining notes are on the crystal's structure and ground state.", "r²SCAN+rVV10 puts Cu's and Ag's filled d levels too high, so such a compound's gap is typically 0.6 to 1.1 eV too narrow, and can close."], "values": {"mean_charges_e": {"Cu": 0.65, "C": 0.55, "N": -0.46, "H": 0.08, "S": -0.14}, "charges_of_unlike_sites_e": {"C1": 0.78, "C2": 0.31, "N1": -0.75, "N2": -0.17, "N3": -0.07, "N4": -0.85}, "mean_basin_volumes_Å3": {"Cu": 13.3, "C": 8.0, "N": 10.8, "H": 5.5, "S": 23.6}}, "structure": {"cell": {"a": 8.516, "b": 4.867, "c": 11.864, "beta": 113.51}, "sites": [["Cu", "4e", 0.0162, 0.0057, 0.3436], ["C", "4e", 0.2009, 0.498, 0.6498], ["C", "4e", 0.4381, 0.2397, 0.6164], ["N", "4e", 0.1067, 0.7169, 0.5932], ["N", "4e", 0.1546, 0.7161, 0.0005], ["N", "4e", 0.274, 0.6232, 0.4986], ["N", "4e", 0.3054, 0.0551, 0.091], ["H", "4e", 0.42, 0.1361, 0.5309], ["H", "4e", 0.4251, 0.0945, 0.6817], ["H", "4e", 0.4364, 0.662, 0.3468], ["S", "4e", 0.1938, 0.1953, 0.2693]], "relaxed_in": "r²SCAN+rVV10", "starting_structure": "a measured one from the Crystallography Open Database"}, "ground_state": {"method": "r²SCAN+rVV10", "program": "our DFT code", "energy_above_hull_meV_per_atom": 286, "magnetic_order": "none"}, "notes_on_the_results": {"notes": ["The remaining notes are on the crystal's structure and ground state.", "Its volume ends 6% smaller than in the measured structure from which it began. The calculation leaves out thermal and zero-point expansion."]}, "run_times": {"this_property": ["Our DFT code, r²SCAN+rVV10 single point with Bader charges (44 atoms, 96 k-points): 29 s on 16 vCPUs (AMD EPYC)."]}}